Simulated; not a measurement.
{"formula": "CaYMgGa", "space_group": "F-43m", "property": "band gap", "method": {"name": "HSE06, without phonons or spin–orbit coupling", "program": "dft", "known_error": "In our tests HSE06 closed several narrow gaps, of up to 0.3 eV, and an optical one of 0.75 eV. A zero can also be false where the real crystal has a lower symmetry."}, "structure": {"cell": {"a": 7.41}, "sites": [["Ca", "4a", 0, 0, 0], ["Y", "4b", 0.5, 0.5, 0.5], ["Mg", "4c", 0.25, 0.25, 0.25], ["Ga", "4d", 0.75, 0.75, 0.75]], "relaxed_in": "r²SCAN", "starting_structure": "a calculated one from the Alexandria database"}, "values": {"band_gap_eV": 0.0}, "ground_state": {"method": "r²SCAN", "program": "dft", "energy_above_hull_meV_per_atom": 114, "band_gap_eV": 0.0, "magnetic_order": "none"}, "run_times": {"this_property": ["HSE06 single point with band energies (4 atoms, 5×5×5 k-mesh, bands at 8 k-points): 14 s on 16 vCPUs (AMD EPYC)."]}}